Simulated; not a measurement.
{"formula": "Bi2S3", "space_group": "Pnma", "property": "vacancy", "of": {"defect": "Bi vacancy", "site": ["Bi", "4c", 0.0133, 0.25, 0.1743], "charge": 0}, "method": {"name": "r²SCAN+rVV10 supercell, relaxed in a fixed cell", "program": "our DFT code", "known_error": "In 25 pure metals the vacancy's energy was 0.3 eV from the measured one on average and up to 1.1 eV off, and five vacancies other than O's in compounds with a gap were 0.2 to 1.1 eV too low; no alloy or metallic compound was checked, and of magnetic compounds only two oxides, whose O vacancies were 0.3 and 0.9 eV too high."}, "notes": ["Those differ slightly, which adds to the error of any difference between the runs, and can by itself fail a check.", "It is in a supercell of 60 atoms that repeats every 11.1 Å.", "In the compound the chemical potential of Bi is at most its element's, and wherever it is lower, the vacancy costs less by as much.", "Only the neutral defect was calculated, though in a crystal with a gap a charged one may cost less.", "An element's sites are numbered in the order in which the structure lists them.", "The values leave out spin–orbit coupling.", "The remaining notes are on the crystal's structure and ground state.", "Without spin–orbit coupling, the gap in r²SCAN+rVV10 of a compound of Pb, Bi or Po can be far wider than the real one, as it is in PbTe and Bi₂Te₃.", "With spin–orbit coupling a gap in r²SCAN+rVV10 is usually too narrow, so it needn't be nearer the real one than the gap without."], "caution": "The crystal's structure or ground state is in some doubt; see the notes after the results.", "structure": {"cell": {"a": 11.361, "b": 3.987, "c": 11.076}, "sites": [["Bi", "4c", 0.0133, 0.25, 0.1743], ["Bi", "4c", 0.3393, 0.25, 0.9672], ["S", "4c", 0.0491, 0.25, 0.6286], ["S", "4c", 0.2141, 0.25, 0.3067], ["S", "4c", 0.3784, 0.25, 0.5572]], "relaxed_in": "r²SCAN+rVV10", "starting_structure": "a measured one from the Crystallography Open Database"}, "values": {"formation_energy_with_its_atom_put_in_its_element_eV": 2.99, "the_same_with_no_atom_moved_eV": 4.92, "element_as": "rhombohedral Bi (space group R-3m)", "change_of_net_moment_muB": 1.0}, "ground_state": {"method": "r²SCAN+rVV10", "program": "our DFT code", "energy_above_hull_meV_per_atom": 0, "magnetic_order": "none"}, "notes_on_the_results": {"notes": ["Of the sites that DFT relaxed, the cheapest is Bi1.", "Relaxing moves the nearest atoms: 6 S by between 0.75 Å inwards and 0.29 Å outwards. The distances that shorten by 0.4 Å or more, to under 3.6 Å, are 1 S–S from 3.57 to 1.98 Å and 1 S–S from 3.99 to 3.56 Å.", "The crystal's gap in r²SCAN+rVV10 is 1.60 eV, and the vacancy leaves 1.0 empty states in it, about 0.7 eV above the valence band.", "A learned potential (PET-OMat) gave DFT its first guesses. It also pushed the atoms around this vacancy to look for other minima, and the lowest that it reached in that way led DFT to the form that counts. Such a search can miss a still lower one. Eight further starting structures for DFT had a new bond between two of the vacancy's anions. Those gave no clearly lower form. Also relaxed: Bi2 from a pushed guess, 0.19 eV higher (its largest move is S's 1.93 Å, its shortest new contact is S–S at 2.03 Å and its highest filled level lies about 0.3 eV above the valence band); Bi1 from a starting structure with bonded anions, 0.31 eV higher (its largest move is S's 1.03 Å and its shortest new contact is S–S at 2.02 Å); Bi1 from a starting structure with bonded anions, 0.53 eV higher (its largest move is S's 1.58 Å and its shortest new contact is S–S at 2.01 Å); Bi2 from a starting structure with bonded anions, 0.67 eV higher; Bi1 from a starting structure with bonded anions, 0.72 eV higher; Bi2 from a starting structure with bonded anions, 0.81 eV higher; Bi2 from its first guess, 0.94 eV higher; Bi2 from a starting structure with bonded anions, 1.46 eV higher; Bi1 from its first guess, 1.65 eV higher.", "The remaining notes are on the crystal's structure and ground state.", "Only estimates put some other structures of this formula higher, so one may still be lower. They rest partly on a stored DFT result in ABINIT's r²SCAN, shifted by a fit to the scale of our DFT code's r²SCAN+rVV10, and partly on a structure that a learned potential relaxed, and DFT didn't."]}, "run_times": {"this_property": ["The learned potential PET-OMat, relaxations of a supercell with a vacancy (59 atoms, 2 defect positions): 65 s on 16 vCPUs (AMD EPYC).", "Our DFT code, r²SCAN+rVV10 relaxation in a fixed cell, 28 runs (4 k-points): from 27 s (59 atoms, 6 steps) to 3.8 min (59 atoms, spin-polarised, 22 steps) on 16 vCPUs (AMD EPYC), summing to 35 min.", "Our DFT code, r²SCAN+rVV10 single point, 30 runs (59 atoms, spin-polarised): from 23 s (4 k-points) to 2.6 min (3×3×3 k-mesh) on 16 vCPUs (AMD EPYC), summing to 19 min.", "Our DFT code, r²SCAN+rVV10 single point (20 atoms, 81 k-points): 18 s on 4 vCPUs (Intel Xeon 6975P-C).", "Our DFT code, r²SCAN+rVV10 single point (59 atoms, 4 k-points, spin-polarised): 2.9 min on 16 vCPUs (AMD EPYC).", "Together these used 15 vCPU-hours.", "Its runs, timed or not, include those on the perfect crystal, but not any shared ones behind its element's energy."]}}